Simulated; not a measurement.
{"formula": "BaSrGaAl", "space_group": "Amm2", "property": "electric field gradients and quadrupole couplings", "method": {"name": "r²SCAN", "program": "dft", "known_error": "In our tests on 74 crystals, 83 quadrupole couplings of various elements lay typically 10% from the measured ones, and within 25% four times in five, though small ones can be far off."}, "notes": ["The gradients are for atoms at rest. Vzz is the tensor's principal value of largest size. A coupling is the size of eQVzz/h, for the isotope's tabulated quadrupole moment Q (Stone, IAEA, INDC(NDS)-0833, 2021)."], "caution": "Some of these results are doubtful; see the notes after them.", "structure": {"cell": {"a": 4.514, "b": 5.049, "c": 12.276}, "sites": [["Ba", "2a", 0, 0, 0], ["Sr", "2b", 0.5, 0, 0.2815], ["Ga", "2b", 0.5, 0, 0.5932], ["Al", "2a", 0, 0, 0.6986]], "relaxed_in": "r²SCAN", "starting_structure": "a calculated one from the Alexandria database"}, "values": {"sites": {"Ba": {"Vzz_1e21_V_per_m2": -3.4, "asymmetry": 0.86, "isotope": "137Ba", "quadrupole_coupling_size_MHz": 19.4, "highest_NQR_line_MHz": 10.8}, "Sr": {"Vzz_1e21_V_per_m2": 2.31, "asymmetry": 0.15, "isotope": "87Sr", "quadrupole_coupling_size_MHz": 17.0, "highest_NQR_line_MHz": 2.83}, "Ga": {"Vzz_1e21_V_per_m2": -4.91, "asymmetry": 0.82, "isotope": "69Ga", "quadrupole_coupling_size_MHz": 20.3, "highest_NQR_line_MHz": 11.2}, "Al": {"Vzz_1e21_V_per_m2": -1.35, "asymmetry": 0.19, "Vzz_axis": "along a", "isotope": "27Al", "quadrupole_coupling_size_MHz": 4.77, "highest_NQR_line_MHz": 1.42}}}, "ground_state": {"method": "r²SCAN", "program": "dft", "energy_above_hull_meV_per_atom": 59, "magnetic_order": "none"}, "notes_on_the_results": {"notes": ["By Löwdin's projections, Al's p orbital along the axis of Vzz holds 0.74 electrons, and the two across it 0.79 each on average. These counts move charge from anions to cations, so they compare only between sites with like neighbours, and to about 0.03 electron. In our tests an imbalance of under 0.2 electron followed the gradient poorly.", "At Ba, Sr and Ga, a coarser mesh of k-points may change the gradient by up to a quarter, or by 0.04 × 10²¹ V/m² where it is small.", "Where the asymmetry is near 1, Vzz's sign and axis say little."]}, "run_times": {"this_property": ["r²SCAN single point with electric field gradients, 2 runs (4 atoms): 17 s (2,816 k-points) and 18 s (7,448 k-points) on 16 vCPUs.", "r²SCAN single point (4 atoms, 1,600 k-points): 27 s on 4 vCPUs (AMD EPYC).", "Together these used 11 vCPU-minutes."]}}